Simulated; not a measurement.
{"property": "adsorption energy", "adsorbate": "SiH2Cl2", "adsorbate_name": "dichlorosilane", "adsorbate_formula": "H2Cl2Si", "surface": "bare Mo(110)", "series": ["Adsorption of the chlorosilanes on bare Mo(110), changing the number of Cl", "Adsorption of the disubstituted silanes, SiH2X2, on bare Mo(110), changing the group X", "Adsorption of SiH2Cl2 on the close-packed faces of bare metals, changing the metal", "Adsorption of SiH2Cl2 on the metals, nitrides and oxides that meet in selective deposition, changing the surface"], "definition": "The energy of the slab with one adsorbate, less those of the relaxed clean slab and the free adsorbate, so that a negative one means binding. It has no zero-point, thermal or spin–orbit term.", "method": "Plane-wave PAW DFT, with a dipole correction and Gaussian smearing of 0.2 eV, extrapolated to none. r²SCAN+rVV10 relaxed the slabs at a cutoff of 570 eV with a Γ-centred 3×3 mesh. rev-vdW-DF2 and vdW-DF2 each relaxed the lowest structure and its references again, with no search of its own (so a looser form may be lower in it) and with the slab scaled to its own lattice, at 510 eV (570 for vdW-DF2). The free adsorbate is in a box, at Γ with 0.01 eV of smearing. The DFT code's cutoffs are the middle of a smooth edge, and its single points have its search for lower electronic states. The slab's runs have no spin.", "slab": "The slab was cut from the bulk crystal, with 4 atomic layers. The lowest 2 are held at the bulk's places. Its cell has 64 Mo, and one adsorbate on one side, which is 0.89 per nm².", "search": "The learned potential PET-MAD with D3 and another learned potential proposed poses from 208 starts and 48 further moves. DFT took a few steps in 14 trials, and went on to relax 4. The search was for the whole molecule, and didn't look for its reactions, whose products may lie much lower. Starts were put in contact, so a barrier may lie between the gas and a structure here.", "known_errors": "Against 16 measured energies of NH₃ and small organic molecules on Cu, Ag, Au and Pt, r²SCAN+rVV10 failed our check. It missed them by 0.22 eV on average (31% of their mean), always binding too strongly, and changes between like cases by 0.22 eV (42%). The other methods' errors in the energies were 11% in rev-vdW-DF2, 34% in vdW-DF2 and 55% in RPBE (4 cases). None of those adsorbates had Cl or Si. Against the RPA on its own structures, on Cu, Ru, Mo and TiN, r²SCAN+rVV10 bound molecules more strongly by 0.42 eV on average (44%, in 38 cases), and atoms and radicals by 0.45 eV (12%, in 17). rev-vdW-DF2 did so by 21% and 13%. In 70 random cases, two searches that were at least as thorough as this one differed by over 0.05 eV in five (by up to 1.2 eV, or about 50%), and in a sixth only one of them found a minimum with the molecule whole. So a lower structure is missed in a few per cent or more. In 25 cases, 1.3 to 2 times the area moved the energy by 0.02 eV on average (1%), and 0.19 at most. On ten metallic faces two more held layers moved CO's and O's energies by 0.06 eV on average (2%), and by 0.13 at most.", "adsorption_energy_eV": {"r²SCAN+rVV10": -2.87, "rev-vdW-DF2": -2.58, "vdW-DF2": -1.43}, "agreement": "The 3 functionals agree on the sign. They span 1.44 eV, or 50% of r²SCAN+rVV10's value.", "lower_product_from_another_start": {"about": "So in r²SCAN+rVV10 the whole adsorbate is at best metastable. The barrier to this wasn't calculated and may be high, and other products may lie lower.", "binding": "It is split into SiH2 (bonded to the surface's Mo) and 2 × Cl (bonded to the surface's Mo). Within the adsorbate 2 Si–Cl bonds opened.", "energy_from_the_same_zero_eV": {"r²SCAN+rVV10": -4.74, "rev-vdW-DF2": -4.33, "vdW-DF2": -3.09}}, "log10_of_the_desorption_rate_per_s": {"about": "Only an estimate, which takes the binding energy for the barrier. Its prefactor of 1e16 per second is assumed, and could be off by two or three powers of ten. Each 0.1 eV of error in the energy is about another, and r²SCAN+rVV10 mostly binds too strongly, so the true rate is probably higher, and may lie outside the range. A reaction may come first.", "150 °C": {"r²SCAN+rVV10": -18, "range_over_the_functionals": [-18, -1]}, "300 °C": {"r²SCAN+rVV10": -9, "range_over_the_functionals": [-9, 3]}}, "in_r²SCAN+rVV10": {"geometry": {"about": "A bond here is a distance within 0.4 Å of the sum of two covalent radii, or 0.3 Å with H.", "binding": "Its Si is bonded to 3 Mo of the surface; 2 of its H are each bonded to 1 Mo of the surface; 1 of its Cl is bonded to 1 Mo of the surface.", "bonds_to_the_surface": {"adsorbate Si (which had bonds to 2 Cl and 2 H) to surface Mo": {"ang": [2.49, 2.49, 2.86], "bond_index_ICOBI": [0.44, 0.44, 0.16]}, "adsorbate H (which had bonds to 1 Si) to surface Mo": {"ang": [1.82, 1.82], "bond_index_ICOBI": [0.32, 0.32]}, "adsorbate Cl (which had bonds to 1 Si) to surface Mo": {"ang": [2.59], "bond_index_ICOBI": [0.3]}}, "height_of_its_lowest_Si_over_the_outermost_Mo_ang": 1.95, "its_most_changed_bonds_free_and_adsorbed_ang": {"Si–H": [[1.473, 1.719], [1.473, 1.718]], "Si–Cl": [[2.04, 2.258], [2.04, 2.062]]}, "largest_move_in_the_slab_but_for_H_ang": {"Mo": 0.09}, "shortest_distance_to_its_periodic_images_ang": 8.28}, "parts_of_the_energy_eV": {"straining_the_slab": 0.14, "straining_the_adsorbate": 2.61, "joining_the_two_in_those_shapes": -5.62}, "rVV10's_term_within_the_whole_eV": -0.43, "bader_charges_e": {"net_on_the_adsorbate's_atoms": -0.89, "at_its_closest_bonds_before_and_after": {"adsorbate H (which had bonds to 1 Si)": [-0.68, -0.55], "adsorbate Cl (which had bonds to 1 Si)": [-0.78, -0.72], "adsorbate Si (which had bonds to 2 Cl and 2 H)": [2.91, 1.69], "surface Mo": [-0.07, 0.15]}}, "dipole_of_the_free_adsorbate_debye": 1.12, "work_function_clean_and_covered_eV": [4.74, 4.93], "d_band_centre_of_the_clean_site_from_the_fermi_level_eV": {"Mo": -0.22}, "vibrations": {"about": "Harmonic and unscaled. The slab is fixed but for atoms bonded to the adsorbate (unless 6.5 or more times as heavy as their partner), so some modes are partly the slab's. The zero-point change is with all of it fixed. The adsorbed list has only modes with over 12% of their kinetic energy on the adsorbate. Modes against the surface are rough, and those under 100 cm⁻¹ aren't listed.", "free_per_cm": [2277, 2264, 956, 874, 713, 596, 584, 522, 186], "adsorbed_per_cm": [1585, 1581, 1048, 1002, 555, 490, 476, 319, 272, 271, 198, 183, 182, 147, 124, 116], "change_of_zero_point_energy_on_adsorption_eV": -0.06}, "structure": {"about": "In Å, from the slab's nearest atom, with z along the outward normal.", "cell_ang": [[10.891, 0.0, 0.0], [-3.63, 10.268, 0.0], [0.0, 0.0, 28.0]], "adsorbate": ["Si 1.06 1.20 1.91", "H 0.15 -0.26 1.79", "H 2.13 2.53 1.79", "Cl 2.81 -0.04 2.60", "Cl 0.26 1.76 3.73"], "nearest_atoms_of_the_slab": ["Mo 0.00 0.00 0.00", "Mo 1.83 2.59 0.00", "Mo 2.80 -0.04 0.01", "Mo 0.94 -2.59 -0.06", "Mo 4.58 2.57 -0.06", "Mo -0.91 2.59 -0.02", "Mo -2.72 0.02 -0.04", "Mo 0.91 5.15 -0.04", "Mo -1.80 -2.56 -0.06", "Mo 3.65 5.14 -0.06", "Mo 3.67 -2.59 -0.05", "Mo 5.50 0.00 -0.05"]}}, "as_the_other_functionals_relaxed_it": {"rev-vdW-DF2": {"lattice_longer_by_percent": 0.1, "bond_from_its_Si_to_Mo_ang": 2.5}, "vdW-DF2": {"lattice_longer_by_percent": 2.7, "bond_from_its_Si_to_Mo_ang": 2.56}}, "orbital_levels_from_the_vacuum_eV": {"about": "An empty level within 1.2 eV of the vacuum is left out.", "r²SCAN+rVV10": {"free_adsorbate": {"highest_filled": -8.08}}}, "runs_below": "They are those on the slab with its adsorbate, and any that ran out of memory. The references' had like inputs, and are left out with their warnings. The first steps were stopped after six on purpose, which the DFT code can call a failure.", "run_times": ["relaxations with a learned potential, and not DFT (69 atoms): 15 s on one shared H100.", "search for poses with the learned potential PET-MAD-S 1.6.0 and D3 (69 atoms): 693 s on 16 vCPUs (AMD EPYC).", "r²SCAN+rVV10 first steps from several poses in the DFT code, 5 runs (69 atoms): 329 to 2,087 s each on 8 vCPUs (AMD EPYC).", "r²SCAN+rVV10 relaxation, 2 runs (69 atoms): 440 to 796 s each on 8 vCPUs (AMD EPYC).", "r²SCAN+rVV10 forces at displaced structures, for vibrations, in the DFT code (69 atoms): 7,236 s on 8 vCPUs (AMD EPYC).", "run in the DFT code that needed more memory, 2 runs: 310 to 468 s each on 8 vCPUs (AMD EPYC).", "r²SCAN+rVV10 single point (69 atoms): 358 s on 16 vCPUs (AMD EPYC).", "r²SCAN+rVV10 single point (69 atoms): 385 s on 8 vCPUs (AMD EPYC).", "rev-vdW-DF2 relaxation, 2 runs (69 atoms): 276 to 325 s each on 8 vCPUs (AMD EPYC).", "rev-vdW-DF2 single point, 2 runs (69 atoms): 99 to 112 s each on 8 vCPUs (AMD EPYC).", "vdW-DF2 relaxation, 2 runs (69 atoms): 400 to 402 s each on 8 vCPUs (AMD EPYC).", "vdW-DF2 single point, 2 runs (69 atoms): 70 to 82 s each on 16 vCPUs (AMD EPYC)."]}